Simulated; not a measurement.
{"material": "amorphous Si₆₂Ba₃₈ oxide", "family": "silicate glasses and oxynitrides", "design": {"base": "Si", "second": "Ba", "second_percent": 38, "third": null, "third_percent": 0, "fourth": null, "fourth_percent": 0, "nitrogen": 0}, "nominal_atomic_percent": {"Ba": 14.5, "O": 61.83, "Si": 23.66}, "method": "One cell of this glass, which learned potentials quenched from the melt and DFT then relaxed. One cell's values scatter about the glass's. Springs kept the hot anions from pairing. So fast a quench leaves more disorder than a real glass has, and the composition may really crystallise or unmix. VASP then calculated the cells in r²SCAN+rVV10 at one k-point, without spin. A cell counts as relaxed if no force is over 0.15 eV/Å. A learned potential proposes how the ions follow a strain or a field, and directions in which it slides are pinned. That can leave one cell's modulus a fifth too high. The moduli are Voigt's averages, an upper bound. Neighbours are counted within 1.32 times the cation's usual distance to its three nearest anions, and their means are over the cations. The mean bond length averages each kind of bond's median. The formation energy is from the elements' crystals and molecules, whose runs had their own cutoff and k-meshes, with no correction. The electrons' responses are plain r²SCAN's. The spectrum is of independent electrons on a finer mesh, with the empty bands raised by HSE06's shift. Tauc's line is fitted where α is 30,000 to 200,000 per cm, and no gap is given where it ends well below the cells' lowest transitions. The index is at 633 nm, from ε∞ in a finite field, with that spectrum's dispersion.", "check_against_measurements": {"summary": "Against measurements on dense films and bulk glasses of oxides and oxynitrides, this method's mean error, and its root-mean-square error in a change, were: density 1% low and 5% (45 cases); Young's modulus 18% low and 21% (29 cases); index 1% high and 3% (34 cases); dielectric constant κ 3% low and 37% (76 cases); Tauc gap 13% low and 23% (31 cases, and 1 with no value). Over amorphous materials of all sorts, they were 1% high and 2% for 50 bond lengths, and 1% high and 13% for 53 coordination numbers. No formation energy or thermal conductivity was compared.", "properties": {"density": {"bar": "met", "least_change_taken_as_resolved": "12%"}, "Young's modulus": {"bar": "missed, with an error in a change of 21% (23% among films), against a bar of 11% and 64% for predicting no change", "least_change_taken_as_resolved": "26%"}, "refractive index": {"bar": "missed, with an error in a change of 4.1% among films, against a bar of 3.5% and 19% for predicting no change", "least_change_taken_as_resolved": "7%"}, "dielectric constant κ": {"bar": "missed, with an error in a change of 37% (45% among films), against a bar of 15% and 90% for predicting no change", "least_change_taken_as_resolved": "57%"}, "Tauc gap": {"bar": "missed, with an error in a change of 23%, against a bar of 9% and 39% for predicting no change", "least_change_taken_as_resolved": "26%"}, "mean bond length": {"bar": "missed, with an error in a change of 2.7% among films, against a bar of 2% and 22% for predicting no change", "least_change_taken_as_resolved": "4%"}, "mean coordination number": {"bar": "missed, with an error in a change of 13% (15% among films), against a bar of 10% and 69% for predicting no change", "least_change_taken_as_resolved": "17%"}}}, "atoms_in_the_cell": {"Ba": 14, "O": 62, "Si": 24}, "density_g_per_cm3": 3.832, "youngs_modulus_gpa": 57.257, "mean_coordination": 5.526, "mean_bond_length_angstrom": 2.267, "formation_energy_ev_per_atom": -3.141, "static_dielectric_constant": 8.827, "refractive_index": 1.64, "tauc_gap_ev": 6.11, "bulk_modulus_gpa": 50.249, "shear_modulus_gpa": 21.852, "electronic_dielectric_constant": 2.646, "hse06_gap_between_levels_at_gamma_ev": 5.255, "failures": [], "structure_from_the_learned_potential": {"cubic_cell_side_angstrom": 11.65, "positions_angstrom": {"Ba": [[3.43, 0.328, 1.65], [8.682, 5.005, 6.674], [5.096, 2.67, 6.939], [8.638, 10.489, 8.375], [0.745, 10.599, 10.566], [2.068, 3.964, 11.596], [4.761, 10.536, 7.846], [1.134, 4.214, 6.927], [11.623, 8.626, 5.587], [6.563, 2.178, 3.272], [7.732, 6.285, 1.922], [11.186, 2.107, 3.147], [4.951, 9.031, 0.102], [8.899, 1.258, 11.349]], "O": [[8.706, 0.685, 4.806], [10.599, 0.697, 9.36], [9.237, 5.275, 10.019], [5.614, 10.683, 2.262], [8.713, 7.617, 11.334], [10.175, 9.063, 1.473], [2.24, 9.228, 0.7], [5.274, 6.86, 4.187], [4.719, 5.102, 8.475], [11.539, 11.409, 1.34], [9.463, 10.192, 10.845], [7.957, 0.344, 1.854], [7.506, 5.259, 4.229], [7.427, 2.762, 5.871], [6.796, 0.329, 6.689], [5.055, 6.83, 1.586], [1.022, 10.658, 6.723], [0.706, 9.234, 2.855], [4.924, 11.488, 11.169], [2.57, 3.369, 4.722], [2.169, 0.388, 8.592], [3.114, 6.989, 7.703], [6.991, 0.474, 9.522], [0.628, 6.034, 4.197], [4.375, 1.43, 4.417], [6.198, 2.276, 11.098], [11.624, 6.457, 7.352], [6.822, 4.012, 1.251], [10.4, 7.592, 9.406], [4.421, 2.768, 1.374], [9.809, 6.736, 5.132], [3.476, 9.053, 9.455], [2.345, 1.376, 10.994], [9.347, 9.96, 5.914], [5.898, 6.751, 10.148], [10.416, 3.348, 8.586], [3.506, 5.369, 6.004], [2.547, 1.26, 6.229], [1.146, 6.889, 1.656], [10.468, 5.671, 2.688], [1.751, 1.115, 3.644], [4.486, 1.414, 9.196], [3.22, 5.591, 3.252], [10.576, 4.145, 5.013], [5.484, 7.535, 7.606], [0.187, 1.602, 7.178], [5.092, 4.215, 4.351], [0.918, 4.21, 2.134], [7.608, 9.413, 1.102], [3.128, 8.132, 2.951], [10.408, 10.718, 3.634], [3.312, 6.457, 10.259], [7.839, 10.068, 3.656], [7.967, 7.118, 8.712], [6.505, 9.231, 9.293], [2.454, 3.058, 8.886], [0.154, 5.316, 9.722], [4.803, 4.471, 11.075], [10.736, 3.349, 11.262], [5.944, 5.54, 6.371], [1.225, 7.763, 9.374], [9.196, 1.421, 7.286]], "Si": [[4.706, 5.645, 10.017], [6.433, 7.71, 8.907], [3.524, 4.648, 4.516], [0.056, 6.761, 8.889], [4.205, 6.895, 2.907], [4.521, 6.168, 7.177], [9.027, 10.707, 4.558], [9.024, 9.175, 0.312], [10.523, 1.718, 8.163], [7.974, 1.284, 6.181], [0.515, 5.679, 2.557], [11.119, 10.181, 2.258], [7.196, 10.623, 2.232], [10.63, 5.628, 4.375], [2.837, 7.644, 9.173], [2.833, 1.684, 4.645], [2.828, 1.63, 9.493], [10.555, 4.247, 10.003], [9.047, 6.892, 9.92], [1.817, 8.382, 1.973], [6.056, 5.521, 4.746], [5.569, 3.404, 0.469], [5.687, 0.922, 10.313], [1.411, 0.465, 7.122]]}}, "structure_relaxed_by_dft": {"cubic_cell_side_angstrom": 11.586, "positions_angstrom": {"Ba": [[3.433, 0.291, 1.7], [8.641, 4.946, 6.679], [5.027, 2.675, 7.035], [8.611, 10.447, 8.362], [0.694, 10.521, 10.531], [2.103, 3.823, 11.533], [4.679, 10.353, 7.355], [1.153, 4.166, 6.933], [11.546, 8.528, 5.524], [6.509, 2.194, 3.25], [7.708, 6.195, 1.883], [11.089, 2.074, 3.129], [4.933, 9.039, 0.043], [8.852, 1.263, 11.364]], "O": [[8.654, 0.686, 4.818], [10.546, 0.717, 9.337], [9.184, 5.277, 9.93], [5.51, 10.479, 2.382], [8.638, 7.593, 11.273], [10.114, 8.989, 1.507], [2.25, 9.183, 0.69], [5.262, 6.806, 4.193], [4.654, 5.126, 8.468], [11.435, 11.369, 1.354], [9.385, 10.167, 10.848], [7.825, 0.312, 1.909], [7.471, 5.153, 4.182], [7.315, 2.753, 5.863], [6.749, 0.297, 6.688], [5.076, 6.831, 1.577], [1.0, 10.595, 6.533], [0.719, 9.195, 2.85], [5.162, 11.544, 11.363], [2.531, 3.344, 4.699], [2.034, 0.298, 8.531], [3.095, 7.018, 7.62], [7.115, 0.545, 9.548], [0.636, 5.973, 4.186], [4.336, 1.384, 4.377], [5.961, 2.459, 10.7], [11.536, 6.394, 7.312], [6.867, 3.879, 1.139], [10.347, 7.6, 9.365], [4.422, 2.748, 1.321], [9.724, 6.656, 5.076], [3.461, 9.142, 9.299], [2.383, 1.218, 10.933], [9.321, 9.895, 5.935], [5.869, 6.819, 10.051], [10.42, 3.362, 8.56], [3.469, 5.348, 5.969], [2.542, 1.259, 6.226], [1.156, 6.849, 1.652], [10.438, 5.571, 2.655], [1.702, 1.078, 3.654], [4.458, 1.007, 9.07], [3.21, 5.572, 3.212], [10.531, 4.069, 5.002], [5.468, 7.516, 7.473], [0.15, 1.589, 7.106], [5.042, 4.171, 4.325], [0.979, 4.142, 2.133], [7.538, 9.324, 1.161], [3.125, 8.104, 2.968], [10.342, 10.655, 3.645], [3.276, 6.573, 10.196], [7.776, 9.978, 3.717], [7.93, 7.156, 8.627], [6.412, 9.285, 9.123], [2.622, 2.913, 8.832], [0.185, 5.337, 9.71], [4.745, 4.64, 11.134], [10.68, 3.373, 11.248], [5.91, 5.45, 6.359], [1.204, 7.821, 9.261], [9.107, 1.486, 7.283]], "Si": [[4.654, 5.728, 9.993], [6.393, 7.751, 8.786], [3.482, 4.623, 4.48], [0.06, 6.761, 8.839], [4.214, 6.876, 2.895], [4.487, 6.144, 7.124], [8.975, 10.643, 4.584], [8.949, 9.128, 0.361], [10.456, 1.733, 8.134], [7.899, 1.29, 6.177], [0.556, 5.612, 2.541], [11.052, 10.126, 2.273], [7.092, 10.509, 2.303], [10.574, 5.546, 4.345], [2.817, 7.724, 9.071], [2.799, 1.665, 4.632], [2.855, 1.436, 9.42], [10.516, 4.263, 9.975], [8.985, 6.896, 9.85], [1.828, 8.339, 1.969], [6.036, 5.447, 4.73], [5.531, 3.411, 0.377], [5.718, 0.895, 10.224], [1.36, 0.441, 7.041]]}}, "run_times": ["melt and quench on the learned potential PET-MAD-S 1.6 (with VASP's single points, to correct its pressure), 6 runs (100 to 102 atoms): 4,747 to 10,444 s each on 4 vCPUs (AMD EPYC).", "r²SCAN+rVV10 relaxation in VASP, 6 runs (100 to 102 atoms): 354 to 1,730 s each on 16 vCPUs (AMD EPYC, Intel Xeon).", "r²SCAN response to a field in VASP, 4 runs (100 to 102 atoms): 818 to 1,897 s each on 16 vCPUs (AMD EPYC, Intel Xeon).", "r²SCAN+rVV10 force constants in VASP, 4 runs (100 to 102 atoms): 617 to 905 s each on 16 vCPUs (AMD EPYC).", "r²SCAN+rVV10 elastic constants in VASP, 6 runs (100 to 102 atoms): 1,150 to 1,960 s each on 16 vCPUs (AMD EPYC, Intel Xeon).", "HSE06 levels in VASP, 4 runs (100 to 102 atoms): 188 to 282 s each on 16 vCPUs (AMD EPYC, Intel Xeon).", "r²SCAN optical spectrum in VASP, 4 runs (100 to 102 atoms): 572 to 1,560 s each on 16 vCPUs (AMD EPYC, Intel Xeon)."]}